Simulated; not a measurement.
{"formula": "YCoGe3", "space_group": "Cmmm", "property": "electric field gradients and quadrupole couplings", "method": {"name": "r²SCAN", "program": "dft", "known_error": "In our tests on 74 crystals, 83 quadrupole couplings of various elements lay typically 10% from the measured ones, and within 25% four times in five, though small ones can be far off."}, "notes": ["The gradients are for atoms at rest. Vzz is the tensor's principal value of largest size. A coupling is the size of eQVzz/h, for the isotope's tabulated quadrupole moment Q (Stone, IAEA, INDC(NDS)-0833, 2021). A site's number counts its element's sites in the structure's order."], "caution": "Some of these results are doubtful; see the notes after them.", "structure": {"cell": {"a": 4.08, "b": 21.432, "c": 4.088}, "sites": [["Y", "4i", 0, 0.1689, 0], ["Co", "4j", 0, 0.3913, 0.5], ["Ge", "4i", 0, 0.4423, 0], ["Ge", "4j", 0, 0.058, 0.5], ["Ge", "4j", 0, 0.2858, 0.5]], "relaxed_in": "r²SCAN", "starting_structure": "a calculated one from the Alexandria database"}, "values": {"sites": {"Y": {"Vzz_1e21_V_per_m2": 2.16, "asymmetry": 0.62}, "Co": {"Vzz_1e21_V_per_m2": -3.04, "asymmetry": 0.24, "Vzz_axis": "along b (towards a neighbouring Ge)", "isotope": "59Co", "quadrupole_coupling_size_MHz": 30.9, "highest_NQR_line_MHz": 6.57}, "Ge1": {"Vzz_1e21_V_per_m2": 14.8, "asymmetry": 0.02, "isotope": "73Ge", "quadrupole_coupling_size_MHz": 70.3, "highest_NQR_line_MHz": 11.7}, "Ge2": {"Vzz_1e21_V_per_m2": 15.0, "asymmetry": 0.14, "isotope": "73Ge", "quadrupole_coupling_size_MHz": 71.3, "highest_NQR_line_MHz": 11.9}, "Ge3": {"Vzz_1e21_V_per_m2": 8.3, "asymmetry": 0.21, "isotope": "73Ge", "quadrupole_coupling_size_MHz": 39.3, "highest_NQR_line_MHz": 6.53}}}, "ground_state": {"method": "r²SCAN", "program": "dft", "energy_above_hull_meV_per_atom": 0, "magnetic_order": "none"}, "notes_on_the_results": {"notes": ["By Löwdin's projections, Co's d orbitals hold 8.06 electrons, and dxy + dx²−y² − (dxz + dyz)/2 − dz² is −0.11, with z along the axis of Vzz. These counts move charge from anions to cations, so they compare only between sites with like neighbours, and to about 0.03 electron. A positive imbalance makes Vzz more positive, but uneven p orbitals, which aren't counted, often outweigh it.", "At Y, Ge1, Ge2 and Ge3, a coarser mesh of k-points may change the gradient by up to a quarter, or by 0.04 × 10²¹ V/m² where it is small.", "The remaining notes are on the crystal's structure and ground state.", "Learned potentials relaxed some other structures of this formula and put them higher, and DFT didn't calculate them, so one may still be lower."]}, "run_times": {"this_property": ["r²SCAN single point with electric field gradients, 2 runs (10 atoms): 22 s (1,404 k-points) and 29 s (2,340 k-points) on 16 vCPUs (AMD EPYC).", "r²SCAN single point (10 atoms, 560 k-points): 50 s on 4 vCPUs (AMD EPYC).", "Together these used 17 vCPU-minutes."]}}